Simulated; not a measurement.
{"formula": "BaFe12O19", "space_group": "P6_3/mmc", "property": "each d shell's own U and V, and the gap and moments with them", "method": {"name": "linear response for U and V, starting from the crystal as relaxed in r²SCAN+U (U = 2.5 eV on Fe)", "program": "dft", "settings": {"element": "Fe"}, "run_in": "PBEsol+U+V", "as_run": ["The DFT code calculated U and V by linear response in PBEsol, in the ground state's magnetic order and with no atom moved, and repeated that until they were self-consistent."], "by_quantity": ["band gap, spin moment of Fe: PBEsol with its own U and V"], "in_general": "U, the repulsion within a d shell, and V, that with the ligands' p shells, come from their occupations' response to shifted levels, self-consistently in PBEsol, on the ground state's structure and magnetic order. A U belongs to its functional and orbitals, here the 2+ ions'. Gaps missed measured ones by 0.7 eV on average. A 3d oxide's valence top can be falsely O p, as in LiCoO₂. The DFT code calculates the states, their responses and each U and V. Our own scripts take means, gaps and orbitals' shares from its outputs, and the middle of any V that it gives only as a range.", "caveats": ["U and V are calculated, but the orbitals on which they act were chosen here partly for giving gaps nearer to some measured ones, perhaps including this crystal's."]}, "notes": ["The DFT code calculated U and V by linear response in PBEsol, in the ground state's magnetic order and with no atom moved, and repeated that until they were self-consistent."], "structure": {"cell": {"a": 5.912, "c": 23.184}, "sites": [["Ba", "2c", "1/3", "2/3", 0.25], ["Fe", "2a", 0, 0, 0], ["Fe", "2b", 0, 0, 0.25], ["Fe", "4f", "1/3", "2/3", 0.5273], ["Fe", "4f", "1/3", "2/3", 0.6904], ["Fe", "12k", 0.1686, 0.3372, 0.1083], ["O", "4e", 0, 0, 0.1514], ["O", "4f", "1/3", "2/3", 0.0548], ["O", "6h", 0.818, 0.636, 0.25], ["O", "12k", 0.1566, 0.3132, 0.5521], ["O", "12k", 0.4977, -0.0046, 0.1494]], "relaxed_in": "r²SCAN+U (U = 2.5 eV on Fe)", "starting_structure": "a measured one from the Crystallography Open Database"}, "values": {"mean_U_by_linear_response_in_eV": 6.18, "mean_V_to_the_ligands_by_linear_response_in_eV": 1.12, "band_gap_by_PBEsol+U+V_in_eV": 2.4, "largest_moment_of_an_atom_by_PBEsol+U+V_in_μB": 3.9, "d_share_of_the_valence-band_top_by_PBEsol+U+V_in_%": 15}, "notes_on_the_results": {"notes": ["U: Fe1 6.09, Fe2 6.33, Fe3 6.41, Fe4 6.48 and Fe5 5.99 eV. V: Fe–O 1.63 eV at 1.86 Å and 0.87 eV at 2.29 Å, with 0.86 to 1.41 eV at lengths between.", "Raising the d levels of one Fe atom drives electrons out of its shell at 0.205 per eV with the potential held, and at 0.0956 once the other electrons have responded, on average over the Fe atoms. U is roughly the difference of those two rates' reciprocals.", "Occupations of the natural d orbitals, out of 1: Fe1, 5.77 electrons, majority 1.00 × 5 and minority 0.28 × 2, 0.08 × 3; Fe2, 5.88 electrons, majority 0.99 × 5 and minority 0.25 × 2, 0.17, 0.12 × 2; Fe3, 5.85 electrons, majority 0.99 × 5 and minority 0.21 × 3, 0.13 × 2. The other atoms' are left out.", "Band gap: U and V give 2.40 eV, the same U alone gives 2.05 eV, and plain PBEsol gives none.", "Moments within atomic spheres, with U and V, with the same U alone and with neither, in turn: Fe1 3.90, 3.96 and 3.53; Fe2 3.65, 3.76 and 3.25; Fe3 3.68, 3.78 and 3.18; Fe4 3.85, 3.93 and 3.16; Fe5 3.83, 3.89 and 3.47 μB.", "Within 0.3 eV of the k-mesh's band edges, the valence band is 84% O p and 15% Fe d, and the conduction band 89% Fe d and 6% O p. Here d is counted on the 2+ ions' orbitals. So large a U sinks the filled d levels too far: the top came out mostly O p even in oxides whose real top is a 3d shell's, such as LiCoO₂, so this can't show whether the real top is d or p.", "The valence band's top has the majority spin, by 0.47 eV, and the conduction band's bottom has the minority spin, by 0.51 eV."]}, "run_times": {"this_calculation": ["PBEsol+U+V self-consistent Hubbard parameters by DFPT with ground states and bands (64 atoms, 4 k-points, 4-point q-mesh, spin-polarised): 61 min on 60 vCPUs (AMD EPYC)."]}}